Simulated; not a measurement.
{"property": "hyperfine couplings of a paramagnetic defect, as ESR and ENDOR would see them", "host": "wurtzite AlN", "formula": "AlN", "defect": "C on a site of N next to Li on a site of Al", "symbol": "C_N–Li_Al", "charge": 0, "spin_S": "1/2", "method": "Every coupling is calculated by DFT, and not measured, in the plane-wave PAW program VASP 6.6.1 (a patched build), with the tensors as in Szász, Hornos, Marsman and Gali (Phys. Rev. B 88, 075202). Each is under its method's name: the screened hybrid HSE06; DD-PBE0, an unscreened hybrid with a share of 1/ε∞ = 0.236 of exact exchange (with ε∞ from r²SCAN in our DFT code); the meta-GGA r²SCAN; or the GGA PBEsol. With less exact exchange a trapped carrier tends to spread further. The cell has 160 sites, on r²SCAN's lattice from our DFT code, with the Γ point alone, a cutoff of 435 eV and the PAW files Al_GW, C, Li_sv_GW and N. The starting structure and the spin came from an earlier search over sites, shapes and spins, in r²SCAN and HSE06 in our DFT code. HSE06 relaxed it at that spin, aiming at forces under 0.05 eV/Å. Each method was then made self-consistent at that one structure and spin, from HSE06's orbitals. To show the one k-point's error, which is probably smaller in the hybrids, PBEsol was also run on a 2×2×2 Monkhorst–Pack mesh. The contact term includes VASP's perturbative term for the core's polarisation at C and N, which VASP finds with a GGA's potential in every method. It leaves out the frozen core's polarisation at Al. The calculation is scalar-relativistic, with no spin–orbit coupling, and so has no g shift and no orbital term. It has no vibrations either. Nuclear spins, moments and abundances are from EasySpin's table, after Stone (IAEA INDC(NDS)-0658 and 0650).", "lab_check": "For nuclei other than transition-metal guests' own, the method passed its check against 73 measured couplings of 45 centres: HSE06's median error in a coupling's size was 7%, with 65 within 30%. DD-PBE0's was 7%, r²SCAN's 10% and PBEsol's 19%. HSE06's median error in 16 measured quadrupole couplings' sizes was 8%, and 58 of 71 centres had the point group of their source's model. Signs weren't checked, and many of the measured values were read from abstracts or from others' tables. Another 8 measured centres have no finished calculation.", "known_error": "In tests in HSE06 on a few centres, the largest coupling of the atom with the most spin changed by up to 7% in a cell twice as large (5 centres, in SiC, AlN, Si₃N₄ and HfO₂), by up to 3% with a higher cutoff and finer grids (9 centres), and by under 1% when relaxed further (10). In the first two of those tests, weaker couplings changed by up to 11% and 6%. All of those were at the Γ point. For five more centres in smaller cells of InGaZnO₄, In₂O₃ and ZnO, three of them at a mean-value point, the higher cutoff and finer grids changed none by over 4%. In narrower gaps the spin reaches further, and the errors are larger: for Se⁺ in Si, in PBEsol, 512 sites on a mesh changed the nearest Si's coupling by about 20%, and a weaker one by over a factor of two. Each PAW file was tested on a few small radicals or free ions, against all-electron X2C in PySCF in the same functional, with the coupling's operator by our own code. Each isotope below has VASP's error in a for the worst test with s-like spin, and for the worst with pure p or d spin, whose a comes from polarisation alone, where there was such a test. Those errors are percentages of the all-electron HSE06 value, and a positive one lies on the side away from zero. With p or d spin, much of r²SCAN's and PBEsol's difference from HSE06 in a is this error in the core's treatment, so b and the atoms' spins compare the functionals more fairly. The field gradients weren't tested in that way. Quadrupole couplings of B, Zn, Ga, Ge and In may be somewhat off. Searching 61 defects again, with three times the random moves, found a lower state at 7 of their 183 stable charges (4%).", "definitions": "Couplings are for H = S·A·I, with the state's whole spin S, and include the sign of the isotope's magnetic moment. The isotropic part a is the contact term. The axial part b is half of the dipolar principal value of largest size, so an axial tensor has a + 2b along its axis and a − b across it. At g = 2, 28.0 MHz splits a line by 1 mT. Vzz is the electric field gradient's principal value of largest size, and η is |Vxx − Vyy|/|Vzz|. In the methods other than HSE06, b and Vzz are from the principal values whose axes lie nearest to HSE06's. An atom's spin is the net spin, in electrons, of all the space that is nearer to it than to any other atom, so a vacancy's is shared among its neighbours. The parts by angular momentum are those within its PAW sphere, which misses much of a diffuse orbital and can take in some of a neighbour's. Places are in Å from the defect's middle. They and the axes are in the Cartesian frame of the primitive cell below. A small v is a vacancy.", "notes": ["In the search this charge was never the lowest, at any Fermi level in the gap, so it would be seen only out of equilibrium, as after light or irradiation.", "The quadrupole coupling of Al may be somewhat too small, through its PAW file.", "The quadrupole coupling of Li may be somewhat too large. "], "structure_in_HSE06": {"in_words": "One C lies between the sites, with 1 N at 1.55 Å and 4 Al at 1.90 to 2.27 Å. One Li lies 0.40 Å from a 4-fold site of Al, with 3 N at 1.89 to 2.00 Å. A 4-fold site of N is empty, 1.18 Å from the C and 2.30 Å from the Li. Those two atoms are 3.36 Å apart. Of the host's other atoms, these have drawn together: Al–Al from 3.07 to 2.53 Å, Al–Al from 3.07 to 2.53 Å and N–Al from 3.08 to 2.01 Å. Of the host's other atoms, these have drawn apart: Al–N from 1.90 to 2.63 Å.", "atoms_as_element_x_y_z_spin": ["C 0.00 -0.43 1.43 0.59", "Li 0.00 0.24 -1.86 0.00", "N 0.00 -1.30 2.71 0.09", "N -1.65 1.13 -2.09 0.00", "N 1.65 1.13 -2.09 0.00", "Al 0.00 -1.81 0.13 0.00", "Al 1.60 1.07 1.17 0.05", "Al -1.60 1.07 1.17 0.05", "N 0.00 -1.76 -1.88 0.00", "Al 0.00 0.37 3.56 0.00", "N 0.00 0.18 -4.49 0.00"]}, "spin_on_all_atoms_by_element": {"HSE06": {"Al": 0.15, "C": 0.59, "Li": 0.0, "N": 0.26}, "DD-PBE0": {"Al": 0.15, "C": 0.59, "Li": 0.0, "N": 0.26}, "r²SCAN": {"Al": 0.14, "C": 0.58, "Li": 0.0, "N": 0.27}, "PBEsol": {"Al": 0.16, "C": 0.52, "Li": 0.0, "N": 0.32}, "PBEsol on the mesh": {"Al": 0.17, "C": 0.52, "Li": 0.0, "N": 0.31}}, "isotopes": {"¹³C": {"I": "1/2", "γ/2π_MHz/T": 10.708, "natural_abundance_percent": 1.07, "tests_on_radicals": {"with s-like spin": {"all_electron_a_in_HSE06_MHz": 288, "VASP's_error_percent": {"HSE06": 1, "r²SCAN": 9, "PBEsol": 5}}, "with pure p spin": {"all_electron_a_in_HSE06_MHz": 83.2, "VASP's_error_percent": {"HSE06": 5, "r²SCAN": 40, "PBEsol": 19}}, "VASP's_error_in_b_in_HSE06_percent": 3}}, "⁷Li": {"I": "3/2", "γ/2π_MHz/T": 16.548, "Q_barn": -0.04, "natural_abundance_percent": 92.41, "tests_on_radicals": {"with s-like spin": {"all_electron_a_in_HSE06_MHz": 385, "VASP's_error_percent": {"HSE06": -5, "r²SCAN": -7, "PBEsol": -4}}}}, "²⁷Al": {"I": "5/2", "γ/2π_MHz/T": 11.103, "Q_barn": 0.1466, "natural_abundance_percent": 100.0, "tests_on_radicals": {"with s-like spin": {"all_electron_a_in_HSE06_MHz": 640, "VASP's_error_percent": {"HSE06": -1, "r²SCAN": -5, "PBEsol": 0}}, "with pure p spin": {"all_electron_a_in_HSE06_MHz": -118, "VASP's_error_percent": {"HSE06": 4, "r²SCAN": 11, "PBEsol": -4}}, "VASP's_error_in_b_in_HSE06_percent": 0}}, "¹⁴N": {"I": "1", "γ/2π_MHz/T": 3.078, "Q_barn": 0.02044, "natural_abundance_percent": 99.632, "tests_on_radicals": {"with s-like spin": {"all_electron_a_in_HSE06_MHz": 127, "VASP's_error_percent": {"HSE06": 2, "r²SCAN": 13, "PBEsol": 5}}, "with pure p spin": {"all_electron_a_in_HSE06_MHz": 26.2, "VASP's_error_percent": {"HSE06": 6, "r²SCAN": 67, "PBEsol": 22}}, "VASP's_error_in_b_in_HSE06_percent": 3}}}, "about_the_shells": "No symmetry was imposed on the runs. The approximate point group has those of the crystal's operations that keep the nearby atoms within 0.07 Å (0.2 Å in a flexible network, if its bonds match), and the main spins and their couplings within 15%, in HSE06 or on a mesh if one was run. Spins and tensors are averaged over it, since the supercell and its k-point often have less symmetry than the defect. Where they split like nuclei by more than that, the group found is too low. A shell is the nuclei of one element that lie about as far from the defect's middle and whose principal values match within about 5% of the largest, by symmetry or by chance. Its values are their mean, and its place, neighbours and axis are those of one of them. Only the defect's own atoms, those with the most spin and the most strongly coupled are given, and none that lies nearly as close to the defect's image in the next cell. The values are for one frozen structure, whose spin can be gathered on fewer atoms than ESR finds. A real centre that hops or tunnels between like distortions shows their average, and one on another of the host's sites may differ.", "approximate_point_group": "Cs", "shells": [{"nucleus": "¹³C", "count": 1, "role": "the defect's own and the one with the most spin in HSE06", "place_Å": "0.00 -0.43 1.43", "neighbours": "1 N at 1.55 Å and 4 Al at 1.90 to 2.27 Å", "spin_on_each_atom": {"HSE06": 0.589, "DD-PBE0": 0.587, "r²SCAN": 0.584, "PBEsol": 0.52, "PBEsol on the mesh": 0.521}, "spin_in_its_sphere_in_HSE06": {"s": 0.018, "p": 0.299}, "isotropic_a_MHz": {"HSE06": 48.9, "DD-PBE0": 47.6, "r²SCAN": 104, "PBEsol": 38.0, "PBEsol on the mesh": 37.8}, "core's_part_of_a_in_HSE06_MHz": -63.0, "axial_b_MHz": {"HSE06": 55.2, "DD-PBE0": 55.1, "r²SCAN": 57.0, "PBEsol": 48.4, "PBEsol on the mesh": 48.5}, "principal_values_in_HSE06_MHz": [159, -7.69, -5.03], "axis_of_b_in_HSE06": "1.00 0.00 0.00"}, {"nucleus": "⁷Li", "count": 1, "role": "the defect's own", "place_Å": "0.00 0.24 -1.86", "from_the_nearest_atom_with_the_most_spin_Å": 3.36, "neighbours": "3 N at 1.89 to 2.00 Å", "spin_on_each_atom": {"HSE06": 0.0, "DD-PBE0": 0.0, "r²SCAN": 0.0, "PBEsol": 0.0, "PBEsol on the mesh": 0.0}, "isotropic_a_MHz": {"HSE06": 0.06, "DD-PBE0": 0.06, "PBEsol": 0.0, "PBEsol on the mesh": 0.01}, "axial_b_MHz": {"HSE06": 0.57, "DD-PBE0": 0.57, "r²SCAN": 0.55, "PBEsol": 0.51, "PBEsol on the mesh": 0.52}, "principal_values_in_HSE06_MHz": [1.19, -0.62, -0.4], "axis_of_b_in_HSE06": "0.00 -0.18 0.98", "quadrupole_coupling_eQVzz/h_MHz": {"HSE06": -0.5, "DD-PBE0": -0.5, "r²SCAN": -0.5, "PBEsol": -0.48, "PBEsol on the mesh": -0.48}, "η_in_HSE06": 0.45}, {"nucleus": "²⁷Al", "count": 2, "place_Å": "1.60 1.07 1.17", "from_the_nearest_atom_with_the_most_spin_Å": 2.21, "neighbours": "3 N at 1.87 to 1.89 Å and 1 C at 2.21 Å", "spin_on_each_atom": {"HSE06": 0.052, "DD-PBE0": 0.052, "r²SCAN": 0.049, "PBEsol": 0.05, "PBEsol on the mesh": 0.051}, "spin_in_its_sphere_in_HSE06": {"s": 0.003, "p": 0.018, "d": 0.008}, "isotropic_a_MHz": {"HSE06": 23.4, "DD-PBE0": 23.7, "r²SCAN": 24.0, "PBEsol": 26.5, "PBEsol on the mesh": 30.2}, "axial_b_MHz": {"HSE06": 9.37, "DD-PBE0": 9.37, "r²SCAN": 8.86, "PBEsol": 8.48, "PBEsol on the mesh": 8.66}, "principal_values_in_HSE06_MHz": [42.2, 14.5, 13.6], "axis_of_b_in_HSE06": "0.70 0.71 0.10", "quadrupole_coupling_eQVzz/h_MHz": {"HSE06": 13.2, "DD-PBE0": 13.1, "r²SCAN": 12.5, "PBEsol": 12.2, "PBEsol on the mesh": 12.3}, "η_in_HSE06": 0.17}, {"nucleus": "²⁷Al", "count": 2, "place_Å": "-1.55 -2.42 3.42", "from_the_nearest_atom_with_the_most_spin_Å": 3.21, "neighbours": "4 N at 1.86 to 2.04 Å", "spin_on_each_atom": {"HSE06": 0.016, "DD-PBE0": 0.016, "r²SCAN": 0.016, "PBEsol": 0.017, "PBEsol on the mesh": 0.017}, "spin_in_its_sphere_in_HSE06": {"s": 0.003, "p": 0.007, "d": 0.002}, "isotropic_a_MHz": {"HSE06": 28.9, "DD-PBE0": 29.2, "r²SCAN": 31.4, "PBEsol": 30.3, "PBEsol on the mesh": 30.3}, "axial_b_MHz": {"HSE06": 3.3, "DD-PBE0": 3.32, "r²SCAN": 3.25, "PBEsol": 3.46, "PBEsol on the mesh": 3.49}, "principal_values_in_HSE06_MHz": [35.5, 25.7, 25.5], "axis_of_b_in_HSE06": "0.69 0.62 -0.37", "quadrupole_coupling_eQVzz/h_MHz": {"HSE06": 7.84, "DD-PBE0": 7.85, "r²SCAN": 7.45, "PBEsol": 7.63, "PBEsol on the mesh": 7.66}, "η_in_HSE06": 0.79}, {"nucleus": "²⁷Al", "count": 1, "place_Å": "0.00 -1.81 0.13", "from_the_nearest_atom_with_the_most_spin_Å": 1.9, "neighbours": "3 N at 1.84 to 2.01 Å, 1 C at 1.90 Å and 2 Al at 2.53 Å", "spin_on_each_atom": {"HSE06": 0.005, "DD-PBE0": 0.005, "r²SCAN": 0.002, "PBEsol": 0.006, "PBEsol on the mesh": 0.006}, "spin_in_its_sphere_in_HSE06": {"s": -0.004, "p": -0.005, "d": 0.005}, "isotropic_a_MHz": {"HSE06": -33.7, "DD-PBE0": -33.4, "r²SCAN": -35.5, "PBEsol": -27.6, "PBEsol on the mesh": -27.8}, "axial_b_MHz": {"HSE06": -0.61, "DD-PBE0": -0.61, "r²SCAN": -0.64, "PBEsol": -0.56, "PBEsol on the mesh": -0.55}, "principal_values_in_HSE06_MHz": [-34.9, -33.4, -32.7], "axis_of_b_in_HSE06": "0.00 0.97 -0.25", "quadrupole_coupling_eQVzz/h_MHz": {"HSE06": 17.6, "DD-PBE0": 17.6, "r²SCAN": 17.0, "PBEsol": 17.1, "PBEsol on the mesh": 17.1}, "η_in_HSE06": 0.01}, {"nucleus": "¹⁴N", "count": 1, "place_Å": "0.00 -1.30 2.71", "from_the_nearest_atom_with_the_most_spin_Å": 1.55, "neighbours": "1 C at 1.55 Å and 3 Al at 1.87 to 2.04 Å", "spin_on_each_atom": {"HSE06": 0.087, "DD-PBE0": 0.087, "r²SCAN": 0.085, "PBEsol": 0.098, "PBEsol on the mesh": 0.099}, "spin_in_its_sphere_in_HSE06": {"s": 0.001, "p": 0.053}, "isotropic_a_MHz": {"HSE06": 0.87, "DD-PBE0": 0.69, "r²SCAN": 5.92, "PBEsol": -0.28, "PBEsol on the mesh": -0.22}, "core's_part_of_a_in_HSE06_MHz": -4.21, "axial_b_MHz": {"HSE06": 4.98, "DD-PBE0": 5.0, "r²SCAN": 4.71, "PBEsol": 5.15, "PBEsol on the mesh": 5.2}, "principal_values_in_HSE06_MHz": [10.8, -4.45, -3.77], "axis_of_b_in_HSE06": "1.00 0.00 0.00", "quadrupole_coupling_eQVzz/h_MHz": {"HSE06": 3.75, "DD-PBE0": 3.75, "r²SCAN": 3.85, "PBEsol": 3.46, "PBEsol on the mesh": 3.41}, "η_in_HSE06": 0.48}, {"nucleus": "¹⁴N", "count": 2, "place_Å": "-3.08 0.18 0.44", "from_the_nearest_atom_with_the_most_spin_Å": 3.3, "neighbours": "4 Al at 1.88 to 1.92 Å", "spin_on_each_atom": {"HSE06": 0.032, "DD-PBE0": 0.032, "r²SCAN": 0.034, "PBEsol": 0.036, "PBEsol on the mesh": 0.033}, "spin_in_its_sphere_in_HSE06": {"s": 0.002, "p": 0.023}, "isotropic_a_MHz": {"HSE06": 4.26, "DD-PBE0": 4.23, "r²SCAN": 5.1, "PBEsol": 3.37, "PBEsol on the mesh": 3.88}, "core's_part_of_a_in_HSE06_MHz": -1.68, "axial_b_MHz": {"HSE06": 1.84, "DD-PBE0": 1.84, "r²SCAN": 1.94, "PBEsol": 1.93, "PBEsol on the mesh": 1.72}, "principal_values_in_HSE06_MHz": [7.94, 2.43, 2.42], "axis_of_b_in_HSE06": "0.97 -0.15 0.19", "quadrupole_coupling_eQVzz/h_MHz": {"HSE06": -0.51, "DD-PBE0": -0.51, "r²SCAN": -0.52, "PBEsol": -0.49, "PBEsol on the mesh": -0.47}, "η_in_HSE06": 0.99}, {"nucleus": "¹⁴N", "count": 2, "place_Å": "1.62 1.17 3.04", "from_the_nearest_atom_with_the_most_spin_Å": 2.79, "neighbours": "4 Al at 1.86 to 1.88 Å", "spin_on_each_atom": {"HSE06": 0.025, "DD-PBE0": 0.025, "r²SCAN": 0.028, "PBEsol": 0.03, "PBEsol on the mesh": 0.03}, "spin_in_its_sphere_in_HSE06": {"s": 0.001, "p": 0.018}, "isotropic_a_MHz": {"HSE06": 2.31, "DD-PBE0": 2.28, "r²SCAN": 2.86, "PBEsol": 1.59, "PBEsol on the mesh": 1.65}, "core's_part_of_a_in_HSE06_MHz": -1.35, "axial_b_MHz": {"HSE06": 1.57, "DD-PBE0": 1.57, "r²SCAN": 1.71, "PBEsol": 1.71, "PBEsol on the mesh": 1.7}, "principal_values_in_HSE06_MHz": [5.44, 0.8, 0.68], "axis_of_b_in_HSE06": "0.40 0.41 0.82", "quadrupole_coupling_eQVzz/h_MHz": {"HSE06": 0.51, "DD-PBE0": 0.51, "r²SCAN": 0.52, "PBEsol": 0.47, "PBEsol on the mesh": 0.49}, "η_in_HSE06": 0.73}], "agreement_between_methods": {"about": "Each is against HSE06. The overlap is 1 − Σ|s − s′|/Σ(|s| + |s′|) over all atoms, and is 1 where their spins are the same. The counts and the mean are over the shells above that have a principal value of 5 MHz or more in HSE06, and the mean is of the changes' sizes, in the principal value whose axis lies nearest to that of HSE06's largest. DD-PBE0 has nearly HSE06's share of exact exchange in this host, so their agreement is little test.", "DD-PBE0": {"overlap_of_the_atoms'_spins": 1.0, "shells_with_the_same_sign_of_a": "7 of 7", "same_strongest_shell": true, "mean_change_in_the_largest_principal_value_percent": 1}, "r²SCAN": {"overlap_of_the_atoms'_spins": 0.98, "shells_with_the_same_sign_of_a": "7 of 7", "same_strongest_shell": true, "mean_change_in_the_largest_principal_value_percent": 17}, "PBEsol": {"overlap_of_the_atoms'_spins": 0.93, "shells_with_the_same_sign_of_a": "6 of 7", "same_strongest_shell": true, "mean_change_in_the_largest_principal_value_percent": 9}}, "host_crystal": {"space_group": "P6_3mc", "primitive_cell_Å": ["3.1071 0.0000 0.0000", "-1.5536 2.6908 0.0000", "0.0000 0.0000 4.9789"], "supercell_matrix": [[-4, 0, 0], [1, -2, 2], [2, 5, 0]], "nearest_image_Å": 12.4}, "run_times": ["a rough start in PBEsol or PBEsol+U, an HSE06 relaxation, and the couplings in HSE06 and then in the three other methods, and in PBEsol on a mesh, in VASP (160 atoms): 3,857 s on 16 vCPUs (Intel Xeon)."]}